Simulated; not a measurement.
{"formula": "LaCu3Si", "space_group": "Cmcm", "property": "Bader charges", "method": {"name": "r²SCAN, with Bader's analysis of the density", "program": "our DFT code", "known_error": "In our tests on over 100 crystals, our DFT code's and VASP's mean charges of an element differed by 0.01 e in the median, and by about 0.3 e at most, in perchlorates, where our DFT code's match a calculation with all the electrons."}, "notes": ["Sites are numbered by element in the order of the structure's list, and are given only where an element's atoms differ by 0.05 e or more.", "A Bader charge is not an oxidation state: in a salt it's usually smaller, and in an alloy it also counts how the atoms share the space.", "Our own script averages the atoms' charges, and gives any maximum of the density on a bond between two like atoms of a non-metal or metalloid to those atoms.", "Electrons between the atoms, as in an electride, count as an atom's unless the density has a maximum there."], "structure": {"cell": {"a": 6.132, "b": 9.473, "c": 5.919}, "sites": [["La", "4c", 0, 0.234, 0.25], ["Cu", "4c", 0, 0.8918, 0.25], ["Cu", "8e", 0.2868, 0, 0], ["Si", "4c", 0, 0.6425, 0.25]], "relaxed_in": "r²SCAN", "starting_structure": "a calculated one from the Alexandria database"}, "values": {"mean_charges_e": {"La": 1.56, "Cu": -0.35, "Si": -0.49}, "charges_of_unlike_sites_e": {"Cu1": -0.4, "Cu2": -0.33}, "mean_basin_volumes_Å3": {"La": 21.0, "Cu": 15.5, "Si": 18.4}}, "ground_state": {"method": "r²SCAN", "program": "our DFT code", "energy_above_hull_meV_per_atom": 55, "magnetic_order": "none"}, "run_times": {"this_property": ["Our DFT code, r²SCAN single point with Bader charges (10 atoms, 576 k-points): 67 s on 4 vCPUs (Intel Xeon)."]}}